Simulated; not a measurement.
{"formula": "RuZnSn", "space_group": "I4/mmm", "property": "band gap", "method": {"name": "HSE06, without phonons or spin–orbit coupling", "program": "dft", "known_error": "In our tests HSE06 closed several narrow gaps, of up to 0.3 eV, and an optical one of 0.75 eV. A zero can also be false where the real crystal has a lower symmetry."}, "notes": ["The remaining notes are on the crystal's structure and ground state.", "The magnetic orders were compared without spin–orbit coupling, which is strong on Ru, and can change which is lowest."], "caution": "The crystal's structure or ground state is in some doubt; see the notes after the results.", "values": {"band_gap_eV": 0.0}, "structure": {"cell": {"a": 3.705, "c": 14.558}, "sites": [["Ru", "4e", 0, 0, 0.1222], ["Zn", "4c", 0, 0.5, 0], ["Sn", "4e", 0, 0, 0.3137]], "relaxed_in": "r²SCAN", "starting_structure": "a calculated one from the Alexandria database"}, "ground_state": {"method": "r²SCAN", "program": "dft", "energy_above_hull_meV_per_atom": 61, "band_gap_eV": 0.0, "band_gap_with_spin_orbit_eV": 0.0, "magnetic_order": "antiferromagnetic", "kind_of_order_is_decided_in_this_method": false}, "notes_on_the_results": {"notes": ["The remaining notes are on the crystal's structure and ground state.", "The magnetic order is undecided, since the lowest states are too close to rank with confidence. Only some starts reach its moments, and DFT often gives such a metal moments that the real one lacks, so this one's may not be real."]}, "run_times": {"this_property": ["HSE06 single point with band energies (12 atoms, 98 k-points, bands at 9 k-points, spin-polarised): 49 s on 16 vCPUs (AMD EPYC).", "HSE06 single point (12 atoms, 98 k-points, spin-polarised): 23 s on 16 vCPUs (AMD EPYC).", "Together these used 19 vCPU-minutes."]}}